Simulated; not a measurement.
{"material": "Ta(110) on Ti-ended TiB₂(0001) (aluminium diboride structure)", "family": "metal films on ceramics with which they would react", "design": {"metal": "Ta(110)", "substrate": "TiB2(0001):Ti"}, "interface": "Ta(110) on Ti-ended TiB₂(0001) (aluminium diboride structure)", "metal_structure": "bcc", "model": "A clean film on a clean face, at 0 K. It is strained to a common cell with at least six of its atoms to a layer, and never to a smaller one or a multiple of that, even where the two lattices match, so it usually meets the face at many different sites. The work of adhesion is the work to part them, or twice the metal's surface energy if that is less. The contact angle follows from it by the Young–Dupré equation.", "method": "r²SCAN+rVV10 with PAW at 450 eV, in the DFT code. The learned potential PET-MAD searched for the face's reconstruction and the film's placing, and DFT relaxed the lowest that it found, with the ceramic's lower half held and the film's outer layers rigid. There is no dipole correction. Each material's crystal and surface energy, and an insulator's band edges, were calculated once beforehand, and aren't among this design's timed runs.", "check_against_measurements": {"summary": "This method failed its check. On 45 pairs that would react, changes in the work of adhesion were 1.3 J/m² from those of liquid drops, mostly read at second hand, where 0.45 was allowed and predicting none gives 0.94. Under half of the large changes had the right sign. The drops' works were divided by 0.78, for temperature. A real drop lies on the products of its reaction, while this film lies on the unreacted crystal. The angle was not scored, and the height and any barrier are unchecked.", "properties": {}}, "caution": "Some of these results are doubtful; see the notes after them.", "work_of_adhesion_J_per_m2": 5.15, "work_to_part_J_per_m2": 5.15, "work_to_part_before_sides_relax_J_per_m2": 5.23, "work_to_part_by_PET_MAD_J_per_m2": 4.88, "given_back_as_sides_relax_J_per_m2": {"film": 0.06, "ceramic": 0.02}, "contact_angle_degrees": 37, "metal_surface_energy_J_per_m2": 2.86, "ceramic_surface_energy_mean_of_both_faces_J_per_m2": 4.68, "first_layer_above_highest_ceramic_atom_angstrom": 2.46, "first_layer_to_nearest_ceramic_atom": {"Ta–Ti": {"least_angstrom": 2.84, "mean_angstrom": 2.85, "film_atoms": 11, "film_atoms_near_the_least": 11, "near_means_within_angstrom": 0.35}, "Ta–B": {"least_angstrom": 4.05, "mean_angstrom": 4.07, "film_atoms": 11, "film_atoms_near_the_least": 11, "near_means_within_angstrom": 0.35}}, "in_the_top_angstrom_of_a_cell_of_the_bare_face": "1 Ti", "area_angstrom2": 79.1, "film_principal_strains": [-0.0223, -0.042], "angle_as_laid_between_film_shortest_in_plane_bond_and_face_shortest_repeat_degrees": 0.0, "k_mesh": [5, 2, 1], "structure_relaxed_by_PET_MAD": {"cell_angstrom": [[4.534, 2.618, 0.0], [-7.556, 13.088, 0.0], [0.0, 0.0, 28.627]], "elements": ["Ti", "Ti", "Ti", "Ti", "Ti", "Ti", "Ti", "Ti", "Ti", "Ti", "B", "B", "B", "B", "B", "B", "B", "B", "B", "B", "B", "B", "B", "B", "B", "B", "B", "B", "B", "B", "Ti", "Ti", "Ti", "Ti", "Ti", "Ti", "Ti", "Ti", "Ti", "Ti", "B", "B", "B", "B", "B", "B", "B", "B", "B", "B", "B", "B", "B", "B", "B", "B", "B", "B", "B", "B", "Ti", "Ti", "Ti", "Ti", "Ti", "Ti", "Ti", "Ti", "Ti", "Ti", "B", "B", "B", "B", "B", "B", "B", "B", "B", "B", "B", "B", "B", "B", "B", "B", "B", "B", "B", "B", "Ta", "Ta", "Ta", "Ta", "Ta", "Ta", "Ta", "Ta", "Ta", "Ta", "Ta", "Ta", "Ta", "Ta", "Ta", "Ta", "Ta", "Ta", "Ta", "Ta", "Ta", "Ta", "Ta", "Ta", "Ta", "Ta", "Ta", "Ta", "Ta", "Ta", "Ta", "Ta", "Ta", "Ta", "Ta", "Ta", "Ta", "Ta", "Ta", "Ta", "Ta", "Ta", "Ta", "Ta"], "positions_angstrom": [[-6.066, 10.445, 13.47], [-4.573, 13.044, 13.468], [-4.51, 7.874, 13.47], [-3.021, 10.468, 13.471], [-2.97, 5.288, 13.468], [-1.468, 7.895, 13.469], [-1.501, 2.624, 13.449], [0.04, 5.271, 13.461], [-7.6, 13.039, 13.466], [1.489, 2.592, 13.456], [-1.513, 11.343, 11.877], [-4.548, 11.332, 11.879], [0.022, 8.744, 11.875], [-3.011, 8.736, 11.876], [1.532, 6.123, 11.874], [-1.485, 6.128, 11.874], [3.013, 3.48, 11.881], [0.008, 3.493, 11.877], [-3.044, 13.943, 11.883], [1.49, 0.854, 11.886], [-4.533, 9.597, 11.877], [-3.035, 12.204, 11.875], [-2.999, 6.999, 11.882], [-1.498, 9.608, 11.879], [-1.494, 4.38, 11.884], [0.026, 7.002, 11.886], [-0.014, 1.736, 11.875], [1.512, 4.368, 11.879], [-6.066, 12.198, 11.875], [3.0, 1.728, 11.874], [-6.051, 10.467, 10.262], [-4.544, 13.082, 10.264], [-4.528, 7.857, 10.262], [-3.023, 10.471, 10.262], [-3.011, 5.244, 10.264], [-1.5, 7.86, 10.263], [-1.509, 2.62, 10.266], [0.009, 5.242, 10.265], [-0.01, -0.006, 10.265], [1.506, 2.614, 10.266], [-1.511, 11.343, 8.652], [-4.534, 11.343, 8.652], [0.0, 8.725, 8.652], [-3.022, 8.725, 8.652], [1.511, 6.108, 8.652], [-1.511, 6.108, 8.652], [3.022, 3.49, 8.652], [-0.0, 3.49, 8.652], [-3.022, 13.96, 8.652], [1.511, 0.872, 8.652], [-4.534, 9.598, 8.652], [-3.022, 12.216, 8.652], [-3.022, 6.98, 8.652], [-1.511, 9.598, 8.652], [-1.511, 4.363, 8.652], [0.0, 6.98, 8.652], [0.0, 1.745, 8.652], [1.511, 4.363, 8.652], [-6.045, 12.216, 8.652], [3.023, 1.745, 8.652], [-6.045, 10.47, 6.996], [-4.534, 13.088, 6.996], [-4.534, 7.853, 6.996], [-3.022, 10.47, 6.996], [-3.022, 5.235, 6.996], [-1.511, 7.853, 6.996], [-1.511, 2.618, 6.996], [-0.0, 5.235, 6.996], [0.0, 0.0, 6.996], [1.511, 2.618, 6.996], [-1.511, 11.343, 5.5], [-4.534, 11.343, 5.5], [0.0, 8.725, 5.5], [-3.022, 8.725, 5.5], [1.511, 6.108, 5.5], [-1.511, 6.108, 5.5], [3.022, 3.49, 5.5], [-0.0, 3.49, 5.5], [-3.022, 13.96, 5.5], [1.511, 0.872, 5.5], [-4.534, 9.598, 5.5], [-3.022, 12.215, 5.5], [-3.022, 6.98, 5.5], [-1.511, 9.598, 5.5], [-1.511, 4.363, 5.5], [0.0, 6.98, 5.5], [0.0, 1.745, 5.5], [1.511, 4.363, 5.5], [-6.045, 12.215, 5.5], [3.023, 1.745, 5.5], [3.375, 8.635, 15.917], [2.045, 6.262, 15.915], [5.258, 6.505, 15.914], [1.62, 10.775, 15.918], [0.213, 8.393, 15.921], [-0.047, 12.938, 15.919], [-1.484, 10.548, 15.918], [-1.76, 15.092, 15.921], [1.377, 15.33, 15.919], [-3.616, 17.22, 15.913], [-0.403, 17.466, 15.918], [5.038, 8.754, 18.339], [3.677, 6.382, 18.337], [2.321, 4.012, 18.336], [3.247, 10.894, 18.345], [1.87, 8.512, 18.342], [1.494, 13.054, 18.35], [0.101, 10.663, 18.348], [-0.263, 15.211, 18.345], [-1.648, 12.826, 18.348], [-2.061, 17.346, 18.339], [-3.424, 14.972, 18.342], [3.48, 8.655, 20.796], [2.106, 6.276, 20.796], [5.266, 6.514, 20.796], [1.694, 10.797, 20.796], [0.32, 8.417, 20.796], [-0.092, 12.938, 20.796], [-1.466, 10.559, 20.796], [-1.878, 15.08, 20.796], [1.282, 15.318, 20.796], [-3.664, 17.222, 20.796], [-0.504, 17.46, 20.796], [5.06, 8.774, 23.127], [3.686, 6.394, 23.127], [2.312, 4.015, 23.127], [3.274, 10.916, 23.127], [1.9, 8.536, 23.127], [1.488, 13.058, 23.127], [0.114, 10.678, 23.127], [-0.298, 15.199, 23.127], [-1.672, 12.82, 23.127], [-2.084, 17.341, 23.127], [-3.458, 14.961, 23.127]]}, "structure_relaxed_by_DFT": {"cell_angstrom": [[4.534, 2.618, 0.0], [-7.556, 13.088, 0.0], [0.0, 0.0, 28.627]], "elements": ["Ti", "Ti", "Ti", "Ti", "Ti", "Ti", "Ti", "Ti", "Ti", "Ti", "B", "B", "B", "B", "B", "B", "B", "B", "B", "B", "B", "B", "B", "B", "B", "B", "B", "B", "B", "B", "Ti", "Ti", "Ti", "Ti", "Ti", "Ti", "Ti", "Ti", "Ti", "Ti", "B", "B", "B", "B", "B", "B", "B", "B", "B", "B", "B", "B", "B", "B", "B", "B", "B", "B", "B", "B", "Ti", "Ti", "Ti", "Ti", "Ti", "Ti", "Ti", "Ti", "Ti", "Ti", "B", "B", "B", "B", "B", "B", "B", "B", "B", "B", "B", "B", "B", "B", "B", "B", "B", "B", "B", "B", "Ta", "Ta", "Ta", "Ta", "Ta", "Ta", "Ta", "Ta", "Ta", "Ta", "Ta", "Ta", "Ta", "Ta", "Ta", "Ta", "Ta", "Ta", "Ta", "Ta", "Ta", "Ta", "Ta", "Ta", "Ta", "Ta", "Ta", "Ta", "Ta", "Ta", "Ta", "Ta", "Ta", "Ta", "Ta", "Ta", "Ta", "Ta", "Ta", "Ta", "Ta", "Ta", "Ta", "Ta"], "positions_angstrom": [[-6.054, 10.447, 13.454], [-4.55, 13.051, 13.455], [-4.527, 7.871, 13.454], [-3.024, 10.468, 13.452], [-3.004, 5.274, 13.456], [-1.497, 7.887, 13.455], [-1.509, 2.622, 13.449], [0.013, 5.262, 13.454], [-7.573, 13.052, 13.456], [1.503, 2.597, 13.452], [-1.513, 11.343, 11.881], [-4.542, 11.336, 11.882], [0.011, 8.738, 11.886], [-3.017, 8.733, 11.882], [1.522, 6.118, 11.893], [-1.498, 6.122, 11.89], [3.016, 3.482, 11.89], [0.003, 3.491, 11.892], [-3.035, 13.948, 11.885], [1.499, 0.859, 11.888], [-4.534, 9.596, 11.881], [-3.03, 12.206, 11.883], [-3.01, 6.992, 11.884], [-1.505, 9.603, 11.882], [-1.502, 4.374, 11.89], [0.014, 6.994, 11.887], [-0.008, 1.738, 11.893], [1.512, 4.365, 11.892], [-6.057, 12.202, 11.887], [3.01, 1.732, 11.891], [-6.049, 10.468, 10.265], [-4.539, 13.084, 10.267], [-4.531, 7.854, 10.264], [-3.023, 10.47, 10.264], [-3.018, 5.239, 10.269], [-1.506, 7.856, 10.266], [-1.511, 2.618, 10.27], [0.003, 5.238, 10.27], [-0.004, -0.004, 10.269], [1.509, 2.616, 10.27], [-1.511, 11.343, 8.652], [-4.534, 11.343, 8.652], [0.0, 8.725, 8.652], [-3.022, 8.725, 8.652], [1.511, 6.108, 8.652], [-1.511, 6.108, 8.652], [3.022, 3.49, 8.652], [0.0, 3.49, 8.652], [-3.022, 13.96, 8.652], [1.511, 0.872, 8.652], [-4.534, 9.598, 8.652], [-3.022, 12.216, 8.652], [-3.022, 6.98, 8.652], [-1.511, 9.598, 8.652], [-1.511, 4.363, 8.652], [0.0, 6.98, 8.652], [0.0, 1.745, 8.652], [1.511, 4.363, 8.652], [-6.045, 12.216, 8.652], [3.023, 1.745, 8.652], [-6.045, 10.47, 6.996], [-4.534, 13.088, 6.996], [-4.534, 7.853, 6.996], [-3.022, 10.47, 6.996], [-3.022, 5.235, 6.996], [-1.511, 7.853, 6.996], [-1.511, 2.618, 6.996], [0.0, 5.235, 6.996], [0.0, 0.0, 6.996], [1.511, 2.618, 6.996], [-1.511, 11.343, 5.5], [-4.534, 11.343, 5.5], [0.0, 8.725, 5.5], [-3.022, 8.725, 5.5], [1.511, 6.108, 5.5], [-1.511, 6.108, 5.5], [3.022, 3.49, 5.5], [0.0, 3.49, 5.5], [-3.022, 13.96, 5.5], [1.511, 0.872, 5.5], [-4.534, 9.598, 5.5], [-3.022, 12.215, 5.5], [-3.022, 6.98, 5.5], [-1.511, 9.598, 5.5], [-1.511, 4.363, 5.5], [0.0, 6.98, 5.5], [0.0, 1.745, 5.5], [1.511, 4.363, 5.5], [-6.045, 12.215, 5.5], [3.023, 1.745, 5.5], [3.365, 8.621, 15.926], [2.042, 6.261, 15.914], [5.26, 6.508, 15.906], [1.59, 10.752, 15.911], [0.186, 8.366, 15.922], [-0.032, 12.954, 15.905], [-1.495, 10.542, 15.904], [-1.739, 15.118, 15.924], [1.406, 15.357, 15.914], [-3.612, 17.223, 15.911], [-0.396, 17.478, 15.924], [5.036, 8.736, 18.357], [3.678, 6.376, 18.357], [2.321, 4.019, 18.356], [3.24, 10.871, 18.343], [1.865, 8.487, 18.352], [1.495, 13.057, 18.336], [0.096, 10.652, 18.337], [-0.257, 15.239, 18.345], [-1.642, 12.844, 18.338], [-2.06, 17.366, 18.357], [-3.42, 15.0, 18.354], [3.482, 8.654, 20.738], [2.109, 6.274, 20.738], [5.268, 6.512, 20.738], [1.696, 10.795, 20.738], [0.322, 8.416, 20.738], [-0.09, 12.937, 20.738], [-1.464, 10.558, 20.738], [-1.876, 15.079, 20.738], [1.284, 15.317, 20.738], [-3.662, 17.22, 20.738], [-0.502, 17.458, 20.738], [5.062, 8.773, 23.069], [3.688, 6.393, 23.069], [2.315, 4.013, 23.069], [3.276, 10.914, 23.069], [1.902, 8.535, 23.069], [1.49, 13.056, 23.069], [0.116, 10.676, 23.069], [-0.296, 15.198, 23.069], [-1.67, 12.818, 23.069], [-2.082, 17.339, 23.069], [-3.456, 14.96, 23.069]]}, "notes_on_the_results": {"known_limit": "The work to part is the strained film's, while the metal's surface energy is the unstrained one. The contact angle, the cap on the work of adhesion and any interface energy therefore mix the two, and may be biased where the strain changes the film's area by over 5%, as it does in this cell. The size of that bias wasn't calculated. ", "warnings": ["By PET-MAD's energies of known phases, these two would react, by 0.08 eV an atom. This is their contact before any new phase has grown."]}, "run_times": ["search of a film's placings with PET-MAD (134 atoms): 58 s on 16 vCPUs (AMD EPYC).", "r²SCAN+rVV10 relaxation of a slab, 5 runs (44 to 134 atoms): 46 to 259 s each on 16 vCPUs (AMD EPYC, Intel Xeon)."]}